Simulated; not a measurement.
{"formula": "K2NiRhF6", "space_group": "I4/mmm", "property": "electric field gradients and quadrupole couplings", "method": {"name": "r²SCAN+U (U = 2.4 eV on Ni)", "program": "our DFT code", "known_error": "In our tests on 74 crystals, none a known magnet or with a U, 83 quadrupole couplings lay typically 10% from the measured ones, but small ones can be far off, and in four salts with nearly degenerate d orbitals Fe's Mössbauer splittings were mostly 1.6 to 3 times too large."}, "notes": ["The gradients are for atoms at rest. Vzz is the tensor's principal value of largest size. A coupling is the size of eQVzz/h, for the isotope's tabulated quadrupole moment Q (Stone, IAEA, INDC(NDS)-0833, 2021). A site's number counts its element's sites in the structure's order.", "The gradient at Ni is less sure than the known error says. In our repeats of gradients over 0.3 × 10²¹ V/m² that passed our other checks, our DFT code's and VASP's sizes differed by over a quarter at 17 of 48 sites of Ni and 12 of 44 of Ir, against 4% of all others.", "The gradients are those of the magnetic state, whose order, uneven filling of the orbitals or slight distortion can give a site a gradient or an asymmetry that the structure's symmetry forbids. Where it makes a site's atoms differ, the largest is given. An NQR line leaves out the hyperfine field of that order, which would split it.", "The remaining notes are on the crystal's structure and ground state.", "r²SCAN+U can choose the wrong magnetic order, or give one to a crystal that really has none."], "caution": "The crystal's structure or ground state is in some doubt; see the notes after the results.", "structure": {"cell": {"a": 5.722, "c": 8.565}, "sites": [["K", "4d", 0, 0.5, 0.25], ["Ni", "2a", 0, 0, 0], ["Rh", "2b", 0, 0, 0.5], ["F", "4e", 0, 0, 0.2288], ["F", "8h", 0.2481, 0.2481, 0]], "relaxed_in": "r²SCAN+U (U = 2.4 eV on Ni)", "starting_structure": "a calculated one from the Alexandria database"}, "values": {"sites": {"K": {"Vzz_1e21_V_per_m2": 0.43, "asymmetry": 0.0, "Vzz_axis": "along c", "isotope": "39K", "quadrupole_coupling_size_MHz": 0.627, "highest_NQR_line_MHz": 0.314}, "Ni": {"Vzz_1e21_V_per_m2": -4.65, "asymmetry": 0.0, "isotope": "61Ni", "quadrupole_coupling_size_MHz": 18.2, "highest_NQR_line_MHz": 9.11}, "Rh": {"Vzz_1e21_V_per_m2": -16.2, "asymmetry": 0.0}, "F1": {"Vzz_1e21_V_per_m2": 10.0, "asymmetry": 0.0}, "F2": {"Vzz_1e21_V_per_m2": 14.7, "asymmetry": 0.01}}}, "ground_state": {"method": "r²SCAN+U", "program": "our DFT code", "energy_above_hull_meV_per_atom": 99, "magnetic_order": "ferrimagnetic"}, "notes_on_the_results": {"notes": ["The remaining notes are on the crystal's structure and ground state.", "The crystal has moments on Rh, which has no U, and in our tests on such compounds the gap in r²SCAN+U was typically a third of HSE06's.", "The ground state leaves out spin–orbit coupling, which is strong on Rh, and can change or remove the moments, and with them the order and any gap."]}, "run_times": {"this_property": ["Our DFT code, r²SCAN+U single point with electric field gradients (10 atoms, 7×7×7 k-mesh, spin-polarised): 63 s on 4 vCPUs (Intel Xeon)."]}}